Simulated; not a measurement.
{"formula": "Na2Ga3Sb3", "space_group": "Pnma", "property": "band gap", "method": {"name": "HSE06, without phonons or spin–orbit coupling, but for the values that name the coupling", "program": "dft", "known_error": "In our tests on 27 semiconductors to which it gave under 1 eV, HSE06 missed the measured gap by 0.2 eV on average."}, "notes": ["HSE06's band edges were sought on its k-mesh, at points where the ground state's bands lie at or near their edges, and where its own levels pointed to a narrower gap. So a place that symmetry doesn't fix is usually taken from those bands, and is only rough.", "The change that spin–orbit coupling makes to the gap is from HSE06 made self-consistent with it.", "In our tests on 16 gaps under 4 eV, HSE06 with the coupling was 0.2 eV narrower than measured on average, and it can be 1 eV narrower in an ionic crystal.", "Coordinates of k are in the reciprocal axes of the conventional cell."], "values": {"band_gap_eV": 0.84, "gap_type": "indirect", "valence_top_at": "Γ", "conduction_bottom_at": "near k = (0, 0, 0.07)", "least_direct_gap_eV": 0.88, "least_direct_gap_at": "Γ", "band_gap_with_spin_orbit_eV": 0.77, "least_direct_gap_with_spin_orbit_eV": 0.8}, "structure": {"cell": {"a": 26.727, "b": 4.283, "c": 7.23}, "sites": [["Na", "4c", 0.0032, 0.25, 0.2213], ["Na", "4c", 0.183, 0.25, 0.2503], ["Ga", "4c", 0.1223, 0.25, 0.8968], ["Ga", "4c", 0.2923, 0.25, 0.0677], ["Ga", "4c", 0.3814, 0.25, 0.9521], ["Sb", "4c", 0.0718, 0.25, 0.5861], ["Sb", "4c", 0.2197, 0.25, 0.792], ["Sb", "4c", 0.4071, 0.25, 0.59]], "relaxed_in": "r²SCAN+rVV10", "starting_structure": "a calculated one from the Materials Project"}, "ground_state": {"method": "r²SCAN+rVV10", "program": "dft", "energy_above_hull_meV_per_atom": 0, "band_gap_eV": 0.61, "band_gap_with_spin_orbit_eV": 0.55, "magnetic_order": "none"}, "notes_on_the_results": {"notes": ["At their nearest, the two edges' k-points lie 0.06 Å⁻¹ apart."]}, "run_times": {"this_property": ["HSE06 single point with band energies, 2 runs (32 atoms): 23 s (8 k-points, bands at 1 k-point) and 62 s (15 k-points, bands at 9 k-points) on 32 vCPUs (AMD EPYC).", "HSE06+SOC single point with band energies (32 atoms, 8 k-points, bands at 1 k-point): 4.1 min on 32 vCPUs (Intel Xeon).", "Together these used 2.9 vCPU-hours."]}}